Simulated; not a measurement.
{"formula": "Li5Au2Tl", "space_group": "I4/mmm", "property": "Mössbauer parameters", "of": {"nucleus": "197Au"}, "method": {"name": "r²SCAN", "program": "dft", "known_error": "Those of linear gold(I) were 11 to 38% too small, and those of square-planar gold(III) up to 1.9 mm/s off, most of all where the measured one is near zero."}, "notes": ["Spin–orbit coupling is left out, which can move the gradients at and beside Au and Tl. In our tests it moved some heavy elements' by next to nothing, and Bi's in Bi₂Se₃ by over half.", "The line was fitted to shifts from −1.47 to +2.45 mm/s, so one outside that range may be further off."], "values": {"sites": {"Au": {"isomer_shift_mm_per_s": null, "quadrupole_splitting_mm_per_s": 0.77, "Vzz_1e21_V_per_m2": 7.26, "asymmetry": 0, "Vzz_axis": "along c"}}}, "structure": {"cell": {"a": 4.311, "c": 14.401}, "sites": [["Li", "2a", 0, 0, 0], ["Li", "8g", 0, 0.5, 0.1419], ["Au", "4e", 0, 0, 0.2486], ["Tl", "2b", 0, 0, 0.5]], "relaxed_in": "r²SCAN", "starting_structure": "a calculated one from the Alexandria database"}, "ground_state": {"method": "r²SCAN", "program": "dft", "energy_above_hull_meV_per_atom": 16, "magnetic_order": "none"}, "notes_on_the_results": {"notes": ["The parameters are for atoms at rest. Velocities are for the γ ray of 77.3 keV. The splitting has the sign of eQVzz, for the ground level's tabulated quadrupole moment Q of +547 mb (Stone, IAEA, INDC(NDS)-0833, 2021).", "At Au the isomer shift comes out as +4.83 mm/s.", "By Löwdin's projections in the DFT code, Au's d orbitals hold 9.84 electrons, and dxy + dx²−y² − (dxz + dyz)/2 − dz² is −0.01, with z along the axis of Vzz. These counts move charge from anions to cations, so they compare only between sites with like neighbours, and to about 0.03 electron. A positive imbalance makes Vzz more positive, but uneven p orbitals, which aren't counted, often outweigh it.", "The isomer shift is against a source in Pt, from the density at the nucleus by a straight line that is fitted to the measured shifts of 12 sites. It misses those by nearly a fifth of their range, so the shift isn't given as a value."]}, "run_times": {"this_property": ["r²SCAN single point with electric field gradients (8 atoms, 3,087 k-points): 69 s on 4 vCPUs (Intel Xeon).", "r²SCAN single point with electric field gradients on a coarser k-mesh as a check (8 atoms, 1,728 k-points): 23 s on 4 vCPUs (Intel Xeon).", "r²SCAN single point (8 atoms, 800 k-points): 16 s on 4 vCPUs (Intel Xeon).", "Together these used 7.2 vCPU-minutes."]}}